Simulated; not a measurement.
{"formula": "YPdSi2", "space_group": "Cmcm", "property": "orbital make-up of the electronic states", "method": {"name": "r²SCAN, with Löwdin's projections of the states", "program": "our DFT code", "known_error": "In our tests on 61 crystals, our DFT code and VASP agreed within 0.05 eV on a centre and 1 point on a share nine times in ten, but another choice of orbitals often changes a share by 10 to 60% of itself, and typically moves a centre by 0.1 eV, or by 0.3 for an early metal's d and 0.7 for a metal's p."}, "notes": ["Our DFT code projects the states on free atoms' orbitals, made orthogonal by Löwdin's method, and our own script averages over energy, so counts and shares are approximate.", "A shell's centre is the mean energy of the middle 80% of its filled states, over all its element's atoms, and its marks are the means around their 10% and 90% points. Its count includes its share of the bonds, so a formally empty shell has one too.", "Energies are from the Fermi level, and states are counted down to −12 eV, or −17 for Y 4d and Si 3p. A shell may have gaps between its marks, so its centre is a mean and needn't be a level. Weight in a distant band can pull a mark far out, and the centre too.", "Densities of states are of both spins, and are converged to about 5%, except beside narrow peaks and in dips. Those at the Fermi level are averaged over about 0.1 eV, so beside a steep edge they take in its tail.", "The rest of the states lies in shells that aren't named, such as most elements' outer s, or in no orbital, as between the atoms. Most metals' empty p shells aren't projected on, so their neighbours' counts and shares take in part of that weight.", "The d shell of Y is wide enough to take in part of the neighbours' states, so its weight in the filled states and at the Fermi level can be too high."], "caution": "The crystal's structure or ground state is in some doubt; see the notes after the results.", "structure": {"cell": {"a": 4.057, "b": 17.359, "c": 4.068}, "sites": [["Y", "4c", 0, 0.0999, 0.25], ["Pd", "4c", 0, 0.3272, 0.25], ["Si", "4c", 0, 0.4645, 0.25], ["Si", "4c", 0, 0.7496, 0.25]], "relaxed_in": "r²SCAN", "starting_structure": "a calculated one from the Alexandria database"}, "values": {"filled_shells": {"Y 4d": {"electrons_per_atom": 2.1, "centre_eV": -2.68, "lower_mark_eV": -7.9, "upper_mark_eV": -0.4}, "Pd 4d": {"electrons_per_atom": 9.2, "centre_eV": -4.6, "lower_mark_eV": -6.4, "upper_mark_eV": -2.5}, "Si 3p": {"electrons_per_atom": 2.9, "centre_eV": -3.76, "lower_mark_eV": -7.7, "upper_mark_eV": -0.9}}, "states_at_the_fermi_level_per_eV_per_atom": 0.31, "mean_states_per_eV_per_atom_in_ranges_from_the_fermi_level": {"−1.5 to 0 eV": 0.43, "−0.3 to 0 eV": 0.34, "0 to 0.3 eV": 0.3, "0 to 1.5 eV": 0.28}, "shares_at_the_fermi_level_percent": {"Y 4d": 41, "Si 3p": 33, "Pd 4d": 12, "the rest": 15}, "states_at_the_fermi_level_per_eV_per_atom_of_its_element": {"Y 4d": 0.51, "Pd 4d": 0.15, "Si 3p": 0.21}}, "ground_state": {"method": "r²SCAN", "program": "our DFT code", "energy_above_hull_meV_per_atom": 41, "magnetic_order": "none"}, "notes_on_the_results": {"notes": ["Within 1.5 eV of the Fermi level the density of states, per eV and atom and averaged over about 0.1 eV, is highest (0.51) at −1.30 eV. Within 1.5 eV of the Fermi level it is lowest (0.21) at +1.00 eV.", "The remaining notes are on the crystal's structure and ground state.", "The crystal lies 41 meV per atom above another structure of this formula, one built by analogy with a form of LiCeSi₂, in space group Pnma."]}, "run_times": {"this_property": ["Our DFT code, r²SCAN single point with density of states (8 atoms, 9×9×9 k-mesh, 4,624-point k-mesh for the density of states): 30 s on 16 vCPUs (Intel Xeon)."]}}